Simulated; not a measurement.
{"formula": "HfNI", "space_group": "R-3m", "property": "band gap under pressure", "method": {"name": "r²SCAN+rVV10, from cells of slightly less and more volume with the shape and atoms relaxed, at 0 K", "program": "dft", "known_error": "In our tests of r²SCAN on nine mostly stiff crystals without moments, the gap's dE/d ln V was on average 1.0 eV from the measured one and its dE/dP 7 meV per GPa, though a soft crystal's error per GPa can be many times that."}, "notes": ["Its molecules, chains or layers are only weakly bound to one another, so the modulus, and any slope per GPa, is rough.", "The slopes leave out spin–orbit coupling, which can change them.", "The remaining notes are on the crystal's structure and ground state.", "A real form can lie above another if it is made at high pressure or temperature. DFT can also misrank two forms, as r²SCAN puts rutile above anatase, and hcp Co above bcc.", "The gap in r²SCAN+rVV10 is typically 20 to 30% too narrow, by our tests.", "With spin–orbit coupling a gap in r²SCAN+rVV10 is usually too narrow, so it needn't be nearer the real one than the gap without."], "caution": "Some of these results are doubtful; see the notes after them.", "structure": {"cell": {"a": 3.688, "c": 31.475}, "sites": [["Hf", "6c", 0, 0, 0.2068], ["N", "6c", 0, 0, 0.1392], ["I", "6c", 0, 0, 0.3901]], "relaxed_in": "r²SCAN+rVV10", "starting_structure": "a calculated one from the Materials Project"}, "values": {"gap_slope_with_pressure_meV_per_GPa": -12.7, "gap_slope_with_log_volume_eV": 0.54, "least_direct_gap_slope_with_log_volume_eV": -0.57, "hydrostatic_bulk_modulus_GPa": 42.5}, "ground_state": {"method": "r²SCAN+rVV10", "program": "dft", "energy_above_hull_meV_per_atom": 40, "band_gap_eV": 1.21, "band_gap_with_spin_orbit_eV": 0.81, "magnetic_order": "none"}, "notes_on_the_results": {"notes": ["With 2% less and more volume (steps of 0.02 in ln V), and the shape and atoms relaxed, the pressure changes by +0.99 and −0.71 GPa, which is a bulk modulus of 42.5 GPa. Each 1% of volume changes a by 0.13% and c by 0.73%.", "The r²SCAN+rVV10 gap changes by −7 meV when squeezed and by +14 meV when stretched, so dE/d ln V is 0.54 eV and dE/dP is −12.7 meV per GPa. The two sides differ, so that slope is rough.", "The least direct gap changes by +10 meV when squeezed and by −12 meV when stretched, so its dE/d ln V is −0.57 eV and its dE/dP is 13.4 meV per GPa.", "A slope of under 1 eV in the volume is within the method's error, so even its sign is unsure.", "The remaining notes are on the crystal's structure and ground state.", "The crystal lies 40 meV per atom above another structure of this formula, one built by analogy with a form of ZrNI, in space group Pmmn."]}, "run_times": {"this_property": ["r²SCAN+rVV10 relaxation in a fixed cell, 7 runs (6 atoms, 432 k-points): from 7 s (3 steps) to 14 s (5 steps) on 16 vCPUs (AMD EPYC), summing to 70 s.", "r²SCAN+rVV10 single point with band energies, 3 runs (6 atoms, 100 k-points, bands at 42 k-points): 9 to 10 s each on 4 vCPUs (AMD EPYC), summing to 29 s.", "Together these used 21 vCPU-minutes."]}}